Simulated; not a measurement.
{"formula": "AuGeSb2", "space_group": "I-42d", "property": "plasma frequency and Fermi velocity", "method": {"name": "r²SCAN+rVV10", "program": "The DFT code and BoltzTraP2 26.3.1", "known_error": "In our tests on 28 metals, its plasma frequencies missed the measured ones by 13% in the median and were mostly too high, most of all in the magnets Fe and FeSn, at 1.7 and 2.6 times the measured."}, "notes": ["BoltzTraP2 interpolated the bands from 288 irreducible k-points. The sums over the Fermi surface are at 300 K, without spin–orbit coupling. The plasma frequency is Drude's, unscreened. All electrons are taken to have one mean free path λ, which isn't calculated. Correlations that make electrons heavier are left out."], "structure": {"cell": {"a": 6.211, "c": 11.985}, "sites": [["Au", "4a", 0, 0, 0], ["Ge", "4b", 0, 0, 0.5], ["Sb", "8d", 0.2481, 0.25, 0.125]], "relaxed_in": "r²SCAN+rVV10", "starting_structure": "a calculated one from the Alexandria database"}, "values": {"plasma_frequency_eV": 3.77, "rms_fermi_velocity_1e5_m_per_s": 6.27, "resistivity_times_mean_free_path_1e-16_ohm_m2": 23.5, "lowest_plasma_frequency_eV": 3.68, "highest_plasma_frequency_eV": 3.93, "resistivity_times_mean_free_path_along_best_axis_1e-16_ohm_m2": 21.6, "resistivity_times_mean_free_path_along_worst_axis_1e-16_ohm_m2": 24.6}, "ground_state": {"method": "r²SCAN+rVV10", "program": "dft", "energy_above_hull_meV_per_atom": 130, "magnetic_order": "none"}, "notes_on_the_results": {"notes": ["The plasma frequency is 3.68 eV in the ab plane and 3.93 along c, with a root mean square of 3.77. On their own k-mesh, these sums have 0.40 states per eV and atom at the Fermi level.", "The resistivity times λ is 24.6 × 10⁻¹⁶ Ω m² in the ab plane and 21.6 along c, with a harmonic mean of 23.5."]}, "run_times": {"this_property": ["r²SCAN+rVV10 single point with band energies (8 atoms, 200 k-points, bands at 46 k-points): 21 s on 4 vCPUs (Intel Xeon).", "r²SCAN+rVV10 single point with band energies, 4 runs (8 atoms, 200 k-points): from 11 s (bands at 100 k-points) to 27 s (bands at 320 k-points) on 16 vCPUs (AMD EPYC), summing to 77 s.", "BoltzTraP2, band interpolation and Boltzmann transport, 3 runs (8 atoms): from 7 s (3 bands, 288 irreducible k-points) to 9 s (4 bands, 100 irreducible k-points) on 4 vCPUs (Intel Xeon), summing to 24 s.", "Together these used 24 vCPU-minutes."]}}